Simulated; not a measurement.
{"formula": "MgCo8", "space_group": "I4/mmm", "property": "magnetic moments under pressure", "method": {"name": "r²SCAN, from cells of slightly less and more volume with the shape and atoms relaxed, at 0 K", "program": "dft", "known_error": "In our tests of r²SCAN on three strongly magnetic metals, the net moment's fall with pressure was within 12% of the measured one in two of them, but three times too small in YFe₂, and in 29 crystals whose d ln m/d ln V was 1 or more, another meta-GGA found no magnetic order in half, and typically differed by a factor of two in the rest."}, "notes": ["The remaining notes are on the crystal's structure and ground state.", "r²SCAN puts the magnetic metals Cr, Fe and Co too low in energy beside many of their compounds, so one that has been made can seem unstable, most of all where that element is among its competing phases.", "r²SCAN can give a metal moments that are too large, or that the real one lacks, and can choose the wrong order."], "values": {"log_moment_slope_with_log_volume": 0.39, "hydrostatic_bulk_modulus_GPa": 175}, "structure": {"cell": {"a": 7.569, "c": 3.585}, "sites": [["Mg", "2a", 0, 0, 0], ["Co", "8h", 0.3232, 0.3232, 0], ["Co", "8i", 0.3418, 0, 0]], "relaxed_in": "r²SCAN", "starting_structure": "a calculated one from the Alexandria database"}, "ground_state": {"method": "r²SCAN", "program": "dft", "energy_above_hull_meV_per_atom": 74, "magnetic_order": "ferromagnetic"}, "notes_on_the_results": {"notes": ["With 2% less and more volume (steps of 0.02 in ln V), and the shape and atoms relaxed, in the same magnetic order, the pressure changes by +3.67 and −3.34 GPa, which is a bulk modulus of 175 GPa. Each 1% of volume changes a by 0.35% and c by 0.30%.", "The integral of the spin density's size, which is 1.82 μB per atom, changes by −0.79% when squeezed and by +0.78% when stretched, so d ln m/d ln V is 0.39. The net moment changes by −0.071 and +0.070 μB per formula unit."]}, "run_times": {"this_property": ["r²SCAN relaxation in a fixed cell, 7 runs (9 atoms, 1,029 k-points, spin-polarised): from 17 s (1 step) to 34 s (3 steps) on 16 vCPUs (Intel Xeon), summing to 2.9 min."]}}